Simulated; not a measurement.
{"series": "A molecule breaks one of a surface atom's bonds (the proton's relay: none; the surface: Si(111), with one H on each top Si atom; the site: 1; the bond: to *Si (a back bond); the atom's end groups: I; the atom's bonds to the solid: 3)", "what_changes": "the etchant", "about": "These values are gathered from the members' own records, and the series may have further members that aren't given here. A pair of members is compared in the methods that have both. The methods disagree on it if two put it in opposite orders, each by more than any stated margin, and it's otherwise too close to tell if one is within that margin. Signs are counted likewise. A percentage is null where the mean size is within the margin. Agreement between methods doesn't show that they're right.", "quantities": [{"quantity": "the adsorption energy, in eV", "methods_and_checks": [{"for": ["HI"], "about": "Plane-wave PAW DFT on slabs in VASP 6.6.1, with no zero-point terms. A learned potential proposed the structures, r²SCAN+rVV10 converged them, and any other method is a single point on those. Where 17 saddles from the same search were set against experiments, mostly for small molecules on silicon and metals, r²SCAN+rVV10's energy from the gas was off by 0.38 eV on average (70% of their mean size), and too low in 16. Against seven measured activation energies of eliminations from silanes, halodisilanes and germanes in the gas, r²SCAN+rVV10 with zero-point terms was off by 0.18 eV on average (8%), and missed our mark on the changes between like reactions (0.28 eV off, or about 100% of their mean size). On those molecules ωB97M-V (7%) and CCSD(T) (5%) met our marks. The highest step of one atom's removal didn't predict the measured activation energies of eight whole etches of Si and SiO₂, and missed our mark. Three of those, all by halogens or their atoms, had a stage for which no path to a stable product was found, and the other five were off by 0.8 eV on average (about 80%). These checks, and any counts of repeated searches, are from calculations in our DFT code, another code. The quickest 26 of 28 steps that were searched afresh in both codes had the same sort of outcome, though in one a search found only a part of the path. Their r²SCAN+rVV10 barriers and other energies differed by a mean 0.018 eV (under 2%), and by at most 0.05 eV but for two reaction energies (0.13 and 0.28 eV), whose searches probably found different products. The other 2 weren't compared. RPBE has no dispersion term, so can put a state that dispersion binds, as it does a large adsorbed molecule, far too high. The methods' agreement is therefore also counted without it. A value “on a cluster” is a hybrid's on the slab, corrected to the named method on a cluster that is cut from it, and so isn't independent of that hybrid's."}, {"for": ["I₂"], "about": "Plane-wave PAW DFT on slabs in VASP 6.6.1, with no zero-point terms. A learned potential proposed the structures, r²SCAN+rVV10 converged them, and any other method is a single point on those. Where 17 saddles from the same search were set against experiments, mostly for small molecules on silicon and metals, r²SCAN+rVV10's energy from the gas was off by 0.38 eV on average (70% of their mean size), and too low in 16. Against seven measured activation energies of eliminations from silanes, halodisilanes and germanes in the gas, r²SCAN+rVV10 with zero-point terms was off by 0.18 eV on average (8%), and missed our mark on the changes between like reactions (0.28 eV off, or about 100% of their mean size). On those molecules ωB97M-V (7%) and CCSD(T) (5%) met our marks. The highest step of one atom's removal didn't predict the measured activation energies of eight whole etches of Si and SiO₂, and missed our mark. Three of those, all by halogens or their atoms, had a stage for which no path to a stable product was found, and the other five were off by 0.8 eV on average (about 80%). These checks, and any counts of repeated searches, are from calculations in our DFT code, another code. The quickest 26 of 28 steps that were searched afresh in both codes had the same sort of outcome, though in one a search found only a part of the path. Their r²SCAN+rVV10 barriers and other energies differed by a mean 0.018 eV (under 2%), and by at most 0.05 eV but for two reaction energies (0.13 and 0.28 eV), whose searches probably found different products. The other 2 weren't compared. RPBE has no dispersion term, so can put a state that dispersion binds, as it does a large adsorbed molecule, far too high. The methods' agreement is therefore also counted without it."}], "members": [{"member": "HI", "r²SCAN+rVV10": -0.2, "CCSD(T) on a cluster": -0.23, "HSE06-D3(BJ)": -0.31, "rev-vdW-DF2": -0.23, "RPBE": 0.06, "ωB97M-V on a cluster": -0.24}, {"member": "I₂", "note": "Its own record lists a doubt. A search for the etchant's first reaction there has a record of its own. In its product one of the etchant's halogens bridges two atoms.", "r²SCAN+rVV10": -0.36, "HSE06-D3(BJ)": -0.49, "rev-vdW-DF2": -0.42, "RPBE": 0.0}], "agreement": {"margin": 0.03, "all methods but CCSD(T) on a cluster and RPBE and ωB97M-V on a cluster": {"on_each_member's_sign": {"agree": 2, "disagree": 0}, "on_each_pair's_order": {"agree": 1, "disagree": 0}}, "all methods": {"on_each_member's_sign": {"agree": 0, "disagree": 1, "too_close_to_tell": 1}, "on_each_pair's_order": {"agree": 1, "disagree": 0}}, "HSE06-D3(BJ) against r²SCAN+rVV10": {"on_each_member's_sign": {"agree": 2, "disagree": 0}, "on_each_pair's_order": {"agree": 1, "disagree": 0}, "mean_difference": -0.12, "mean_absolute_difference_as_percent_of_the_mean_size": 42.9, "mean_absolute_difference_in_changes_between_members_as_percent_of_their_mean_size": 12.5}, "rev-vdW-DF2 against r²SCAN+rVV10": {"on_each_member's_sign": {"agree": 2, "disagree": 0}, "on_each_pair's_order": {"agree": 1, "disagree": 0}, "mean_difference": -0.045, "mean_absolute_difference_as_percent_of_the_mean_size": 16.1, "mean_absolute_difference_in_changes_between_members_as_percent_of_their_mean_size": 18.8}, "RPBE against r²SCAN+rVV10": {"on_each_member's_sign": {"agree": 0, "disagree": 1, "too_close_to_tell": 1}, "on_each_pair's_order": {"agree": 1, "disagree": 0}, "mean_difference": 0.31, "mean_absolute_difference_as_percent_of_the_mean_size": 110.7, "mean_absolute_difference_in_changes_between_members_as_percent_of_their_mean_size": 62.5}}}]}